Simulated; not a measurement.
{"material": "amorphous Sr₄₀Al₃₀Si₃₀ oxide", "nominal_atomic_percent": {"Al": 12.24, "O": 59.18, "Si": 12.24, "Sr": 16.33}, "how_its_cells_were_made": "The learned potential PET-MAD-S 1.6 cooled 6 melts of about 98 atoms (starting temperature 3500 to 4200 K) at 78 to 93 K/ps, with its pressure corrected to DFT's, to 45% of their starting temperature, and then to 300 K in a few ps. VASP, in r²SCAN+rVV10 without spin, then relaxed each glass's atoms and volume at 0 K. Springs kept the hot anions from pairing. So fast a quench leaves more disorder than a real glass has, and the composition may really crystallise or unmix.", "cell": "Number 6 of 6. One cell's values scatter about the glass's.", "atoms_in_the_cell": {"Al": 12, "O": 58, "Si": 12, "Sr": 16}, "structure": {"method": "A learned potential's quench, last relaxed in r²SCAN+rVV10 by our DFT code.", "cubic_cell_side_angstrom": 11.121, "positions_angstrom": {"Al": [[2.15, 7.97, 4.31], [7.26, 0.84, 5.97], [8.78, 0.5, 3.48], [10.58, 8.25, 5.85], [3.72, 9.59, 1.54], [1.95, 5.43, 2.13], [5.62, 3.32, 10.1], [3.28, 0.12, 7.67], [8.75, 5.67, 6.0], [4.11, 8.08, 6.94], [0.67, 10.41, 3.58], [1.54, 6.69, 7.61]], "O": [[10.12, 7.92, 2.01], [7.93, 8.56, 8.61], [7.24, 3.88, 10.58], [5.98, 2.02, 6.05], [7.27, 10.84, 7.33], [0.71, 8.97, 4.68], [0.38, 8.01, 7.3], [8.71, 1.83, 6.2], [8.83, 4.94, 7.58], [9.27, 9.34, 6.32], [4.4, 1.21, 3.56], [6.21, 4.22, 1.81], [4.69, 2.16, 11.03], [9.91, 6.75, 5.32], [3.67, 0.04, 5.85], [8.69, 4.3, 4.92], [1.85, 0.5, 4.0], [0.65, 4.3, 1.99], [8.34, 11.09, 1.87], [4.72, 4.73, 9.56], [9.89, 5.64, 9.8], [7.3, 0.17, 4.37], [5.01, 4.24, 7.01], [6.81, 7.65, 3.63], [8.79, 4.83, 1.46], [6.87, 6.38, 0.38], [9.77, 1.24, 11.01], [3.46, 0.19, 1.06], [5.31, 8.13, 5.68], [10.23, 10.96, 4.04], [2.68, 7.42, 6.03], [2.35, 6.36, 0.7], [4.82, 6.81, 8.01], [0.78, 8.43, 11.1], [8.91, 2.23, 3.6], [1.54, 0.49, 7.78], [5.23, 5.77, 4.4], [2.03, 7.24, 9.26], [2.76, 5.25, 7.6], [10.5, 3.22, 8.81], [1.65, 6.48, 3.55], [9.66, 10.66, 8.48], [1.99, 1.91, 10.89], [9.73, 9.72, 0.16], [2.83, 2.61, 5.17], [0.32, 5.37, 7.6], [3.43, 8.6, 0.08], [3.6, 0.15, 9.58], [6.18, 2.52, 8.62], [3.16, 8.87, 3.12], [5.48, 9.61, 1.66], [3.34, 4.52, 2.6], [7.42, 11.12, 10.61], [7.18, 6.38, 6.08], [3.82, 1.92, 7.71], [0.66, 10.14, 1.86], [10.96, 2.82, 5.46], [3.98, 9.54, 7.81]], "Si": [[5.2, 2.62, 7.33], [8.49, 9.8, 7.7], [6.18, 6.96, 4.95], [10.21, 4.78, 8.46], [2.21, 7.6, 10.81], [3.23, 1.12, 4.72], [10.89, 9.0, 1.16], [4.27, 5.28, 8.11], [3.4, 1.15, 10.82], [8.81, 0.02, 0.3], [7.33, 4.85, 0.83], [9.42, 2.83, 5.05]], "Sr": [[8.46, 1.79, 8.87], [5.93, 0.92, 1.65], [0.65, 0.09, 9.93], [10.28, 7.95, 9.32], [1.53, 2.99, 7.38], [7.17, 6.16, 8.93], [4.85, 6.29, 1.94], [6.29, 3.61, 4.11], [3.07, 4.95, 5.0], [7.69, 8.41, 1.65], [5.52, 9.7, 9.64], [2.24, 2.39, 2.29], [10.42, 3.62, 0.2], [5.29, 9.94, 4.22], [10.87, 0.31, 6.33], [10.19, 5.74, 3.15]]}}, "density": {"method": "The volume that VASP's r²SCAN+rVV10 gave after the learned potential's quench.", "known_error": "It was 4% from the measured density (root mean square) in 45 oxide glasses and dense films.", "g_per_cm3": 3.61}, "thermal_conductivity": {"method": "Calculated by the harmonic theory of Allen and Feldman, in r²SCAN+rVV10 without spin, by our plane-wave PAW DFT code. That relaxed the cell's atoms again at its volume, to 0.003 eV/Å, and found its force constants by perturbation theory, at 500 eV and Γ. They were interpolated to 4×4×4 wavevectors, with the long-ranged forces of the Born charges. A mode's diffusivity sums its couplings to the others by the heat flux, and we gave that sum's delta function a Gaussian's standard deviation of 1.2 meV, which is four spacings of the lower half of the modes. The modes have Bose–Einstein statistics, and the structure is frozen at every temperature. Anharmonicity, the long free paths of sound waves, any electrons' heat and a film's interfaces are left out.", "known_error": "It usually reads low, and it failed its check on films. For about 55 bulk oxide glasses at room temperature, it gave a median 0.8 of the measured value, and 0.65 to 1.1 for eight in ten. About a quarter of those were measured as diffusivities, which we multiplied by our own heat capacities. For 19 oxide and nitride films the median was 0.8 too, but that range was 0.5 to 1.6, and it predicted the changes between one laboratory's films no better than assuming none. In–Zn and In–Ga–Zn oxides read 0.45 to 0.75, and no oxide of Hf or Zr could be checked. Other temperatures are nearly unchecked, and the cold values can be much lower still, as Si₃N₄'s was at 100 K.", "at_300_k_w_per_m_k": 0.714, "along_x_y_and_z_at_300_k_w_per_m_k": [0.673, 0.759, 0.711], "by_temperature_w_per_m_k": {"100 K": 0.388, "150 K": 0.517, "200 K": 0.606, "250 K": 0.669, "300 K": 0.714, "400 K": 0.774, "500 K": 0.81, "600 K": 0.833}}, "dielectric_response": {"method": "Perturbation theory in r²SCAN+rVV10 by our DFT code, on a shifted 2×2×2 mesh, with the ions' part from the harmonic modes at Γ. One soft mode can dominate that part in a cell.", "known_error": "These weren't themselves checked against measurements. In 356 oxide cells both constants were a median 2% above those of a method in VASP, whose static constant erred by about 25% against measured oxides. That one was 1.6 to 1.8 times too high for five of nine films with much La or Zr, and only 0.4 to 0.6 of the four highest measured constants, those of Nb₂O₅, SrTa₂O₆, LaLuO₃ and a bismuth borate.", "electronic_dielectric_constant": 2.75, "static_dielectric_constant": 9.2, "mean_born_charges_e": {"Al": 2.66, "O": -1.83, "Si": 2.98, "Sr": 2.42}}, "run_times": ["r²SCAN+rVV10 relaxation, perturbation theory with a field and Allen–Feldman sums in our DFT code (98 atoms): 465 s on 16 vCPUs (AMD EPYC)."]}